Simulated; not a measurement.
{"formula": "SrClF", "space_group": "P4/nmm", "property": "point defect", "of": {"defect": "interstitial H"}, "method": {"name": "HSE06 supercell at one k-point, with the atoms held where r²SCAN left them after a search in PBEsol, and corrected for its size", "program": "VASP 6.6.1, with our DFT code for the band gap and the permittivities, and pydefect 0.10.1 for the correction", "known_error": "Hydrogen's levels were 0.09 eV from measured ones on average in eight semiconductors, though in wide gaps it came out deep where a shallow state is also seen."}, "notes": ["Charges from +1 to −1 were calculated, in a supercell of 48 atoms whose images lie 10.8 Å apart. There, at one mean-value k-point, away from Γ, VASP relaxed eleven defect structures with PBEsol, and then, with r²SCAN, the best at each charge that the defect held. A relaxation stops, often at its first step in the second functional, once it is predicted to gain under 4 meV more in the first or 8 meV in the second, and that gain is counted. One that runs out of steps may have up to 50 meV left. The size correction (after Kumagai and Oba) uses a static permittivity of 8.1.", "Only its likeliest places were calculated, so a lower one may have been missed. Only the nearest neighbours are listed, so longer bonds may be left out.", "The remaining notes are on the crystal's structure and ground state.", "The gap of a halide in r²SCAN is typically 25 to 35% too narrow, by our tests."], "caution": "Some of these results are doubtful; see the notes after them.", "values": {"host_band_gap_eV": 7.37, "stable_charges": [1, -1], "transition_levels": [{"charges": "+1/-1", "above_valence_band_eV": 4.59, "below_conduction_band_eV": 2.77}]}, "structure": {"origin_choice": 2, "cell": {"a": 4.124, "c": 6.98}, "sites": [["Sr", "2c", 0.25, 0.25, 0.2002], ["Cl", "2c", 0.25, 0.25, 0.6453], ["F", "2a", 0.75, 0.25, 0]], "relaxed_in": "r²SCAN", "starting_structure": "a measured one from the Crystallography Open Database"}, "ground_state": {"method": "r²SCAN", "program": "our DFT code", "energy_above_hull_meV_per_atom": 0, "magnetic_order": "none"}, "notes_on_the_results": {"notes": ["VASP then ran HSE06 on three of the defect's structures and on the perfect cell, with the atoms held. Those are the states that were stable in r²SCAN or might become so, and the hybrid hasn't tested any other charge. The valence-band top is the perfect cell's highest level, moved by r²SCAN's step from its k-point to the true top, and the gap of 7.4 eV is HSE06's by our DFT code.", "As the Fermi level rises through the gap, the defect's charge goes from +1 to −1. (+1/−1) lies 4.59 eV above the valence-band top and 2.77 eV below the conduction-band bottom. It takes more than one electron at once (negative U), and there the charge 0 lies 0.15 eV higher.", "Counting from the valence-band top, the study from r²SCAN's energies, in the same gap, has (+1/0) at 4.49 eV; (0/−1) at 4.52 eV.", "At a charge of +1, it has 2 F at 1.14 Å. At a charge of −1, it has 2 Sr at 2.28 Å and 2 Cl at 2.55 Å.", "HSE06 often makes so wide a gap too narrow, by a few tenths of an eV or, in the widest, by over 2 eV, so levels may lie further from one edge or both than is given, and one just inside the true gap may be missed."]}, "run_times": {"this_property": ["Our DFT code, r²SCAN single point (6 atoms, 72 k-points): 8 s on 4 vCPUs (Intel Xeon).", "Our DFT code, HSE06 single point (6 atoms, 75 k-points): 8 s on 16 vCPUs (Intel Xeon).", "Our DFT code, r²SCAN single point with band energies (6 atoms, 245 k-points, bands at 4 k-points): 9 s on 4 vCPUs (Intel Xeon).", "Our DFT code, r²SCAN DFPT Γ-point phonons, permittivity and Born charges with their ground state (6 atoms, 72 k-points, further k-points of its own for the field's response): 15 s on 4 vCPUs (AMD EPYC).", "pydefect, finite-size charge corrections, 13 runs: 2 to 4 s each on 4 vCPUs (AMD EPYC), summing to 30 s.", "Its runs, timed or not, include those on the perfect crystal, and the semilocal search for the defect's structures."]}}